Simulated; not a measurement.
{"reaction": "In(NHMe)3 → InH(NHMe)2 + HN=CH2", "what": "β-Hydride elimination from NHMe in tris(methylamido)indium, in the gas", "ligands": {"NHMe": "methylamido"}, "about": "Each species is calculated as one uncharged molecule in vacuum, in its lowest form found, whatever its form in a real solid, liquid or vapour. Molecules are chosen to fill series, and some have never been made.", "series": ["β-Hydride elimination from NHMe in M(NHMe)3, in the gas", "β-Hydride elimination from X in InX3, in the gas", "β-Hydride elimination from NHMe in In(NHMe)Z2, in the gas"], "method": {"program": "The DFT code, in Gaussian basis sets, with all electrons and scalar relativity (X2C).", "structures": "Shapes, conformers and spins were searched with the learned potential OrbMol-v2. The lowest few of each spin were then relaxed in PBE0-D3(BJ), which also gave the harmonic vibrations. That used x2c-TZVPPall on C and H, and the energies' basis on other atoms.", "energies": "Single points on those structures, each with a search for lower electronic states, in x2c-TZVPPall (quadruple zeta from K on) with added diffuse functions, and with no counterpoise correction. Open shells are unrestricted, and so is a singlet where that lowers it. Each species has the spin that is lowest in ωB97M-V, which is the main method. ωB97M(2) is a double hybrid.", "CCSD(T)": "On restricted Hartree–Fock orbitals, in x2c-TZVPPall, plus MP2's change on going to x2c-QZVPPall with added diffuse functions. Hf to Hg instead have cc-pwCVTZ-PP and cc-pwCVQZ-PP, with core potentials. The valence is correlated, with any shells just under it, and the rest is frozen. It isn't extrapolated to a complete basis.", "thermal_terms": "An ideal gas at 1 bar, of rigid rotors with PBE0-D3(BJ)'s unscaled harmonic vibrations. The entropy of modes under about 100 cm⁻¹ is damped by Grimme's formula. Only one conformer counts, so entropies and free energies of floppy molecules are rough. All the methods share these terms, and the spin–orbit shift.", "charges_and_bond_orders": "Intrinsic charges and spin populations come from the DFT code's own form of intrinsic atomic orbitals, and bond orders are Wiberg–Mayer indices in similar orbitals.", "spin_orbit_coupling": "Its shift is that of self-consistent two-component PBE0, in a triple-zeta basis with spin–orbit core potentials on heavy atoms. A light degenerate radical has its first-order lowering instead, and a free F, Cl or Br atom has its hydride's shift plus that lowering (an atom's from the DFT code's built-in PBE atom)."}, "check_against_measurements": "This kind of step is unchecked, as the check had no such case. On 16 measured enthalpies of reductive elimination (of H2, CH4, SiH4 or a halogen, mostly from groups 13 and 14), ωB97M-V is off by a mean of 11 kJ/mol (3.7%), and passes the marks that were set beforehand.", "check_of_the_search": "Of 139 random reactions that were searched again, with 2.5 times the effort and other random starts, 0 of 263 species and 2 of 32 saddles came out over 4 kJ/mol lower. The largest fall in a barrier was 41 kJ/mol (13%). The reaction enthalpies moved by a mean of 0.1 kJ/mol (0.04%). That leaves out 1 whose repeat hadn't ended.", "products_less_reactants": {"enthalpy_at_298_K_kJ_per_mol": {"ωB97M-V": 90.7, "PBE0-D3(BJ)": 103.4, "r²SCAN-D4": 97.8, "ωB97M(2)": 94.7, "CCSD(T)": 92.7}, "agreement": "The 5 values agree on its sign. They span 13 kJ/mol, or 14% of ωB97M-V's.", "its_parts_kJ_per_mol": {"ωB97M-V electronic energy": 108.9, "spin–orbit shift": -0.1, "PBE0-D3(BJ) zero-point energy": -19.8, "heating to 298 K": 1.6}, "PBE0-D3(BJ)_entropy_at_298_K_J_per_mol_K": 166, "ωB97M-V_Gibbs_energy_at_1_bar_kJ_per_mol": {"298 K": 41, "500 K": 7, "700 K": -28}, "D3(BJ)_dispersion's_part_of_PBE0's_value_kJ_per_mol": 7.5}, "barrier": {"path": "One step, in the reactant's spin, in which a hydrogen moves from the ligand's β carbon to the centre, through a four-membered ring. No other mechanism was searched, and one may be faster.", "search": "It's the lowest found in 32 tries with the learned potential OrbMol-v2, refined in PBE0-D3(BJ). Only the potential's own saddle, which lies close by, was followed downhill to both sides.", "check_against_measurements": "This reaction counts as unchecked, as the check had too few cases like it. A check on 9 measured activation energies (of β-hydride elimination from alkyls of B, Al and Ga, and of the decay of SiH4, Si2H6 and GeH4) missed its marks, as only 5 gave a saddle in PBE0. With ωB97M-V added for such saddles, 9 of the same cases give one, and ωB97M-V is off by a mean of 10 kJ/mol (6.3%), and most on Si2H6, whose saddle lies under its products. Its changes between like molecules are 83% off, and too few are clear for a verdict.", "from_the_separate_reactants_to_the_saddle_without_tunnelling": {"enthalpy_at_298_K_kJ_per_mol": {"ωB97M-V": 165.7, "PBE0-D3(BJ)": 161.7, "r²SCAN-D4": 146.3, "ωB97M(2)": 168.4, "CCSD(T)": 165.9}, "agreement": "The 5 values agree on its sign. They span 22 kJ/mol, or 13% of ωB97M-V's.", "its_parts_kJ_per_mol": {"ωB97M-V electronic energy": 181.7, "spin–orbit shift": 0.1, "PBE0-D3(BJ) zero-point energy": -13.3, "heating to 298 K": -2.8}, "PBE0-D3(BJ)_entropy_at_298_K_J_per_mol_K": -11, "ωB97M-V_Gibbs_energy_at_1_bar_kJ_per_mol": {"298 K": 169, "500 K": 170, "700 K": 171}, "D3(BJ)_dispersion's_part_of_PBE0's_value_kJ_per_mol": -3.5}, "saddle_in_PBE0-D3(BJ)": {"imaginary_wavenumber_cm⁻¹": 728, "breaking": [{"bond": "C–H", "length_Å": 1.707, "order": 0.32}, {"bond": "In–N", "length_Å": 2.278, "order": 0.4}], "forming": [{"bond": "In–H", "length_Å": 1.91, "order": 0.45}], "moving_hydrogen's_intrinsic_charge_e": -0.19, "centre's_intrinsic_charge_e": 1.02, "atoms_Å": "In 0.000 0.000 0.000; C -1.856 -1.507 1.854; N -0.825 -0.487 1.798; H -1.507 -2.536 1.689; H -2.361 -1.482 2.826; H -2.619 -1.306 1.099; H -0.126 -0.645 2.511; C 1.843 1.511 -1.818; N 1.811 0.700 -0.612; H 1.065 2.275 -1.766; H 2.802 2.035 -1.896; H 1.698 0.954 -2.755; H 2.511 -0.027 -0.655; C -1.819 0.611 -1.657; N -1.514 1.530 -0.747; H -2.808 0.157 -1.737; H -1.252 0.615 -2.584; H -1.081 -0.887 -1.301; H -2.225 1.576 -0.023"}}, "rates": {"method": "Transition-state theory for this one path, with no tunnelling or recrossing. It's capped where the step or its reverse would outrun the collisions of hard spheres 5 Å across. It's the forward rate alone, in the high-pressure limit, so a small molecule at a reactor's pressure can be far slower, and a surface far faster. The rates aren't checked against measurements, and an error of 10 kJ/mol changes one 8-fold at 300 °C. The methods share their entropies, whose error can be tenfold too, and isn't in the spread.", "200 °C": {"log10_of_the_rate_per_s": {"ωB97M-V": -5.8, "PBE0-D3(BJ)": -5.3, "r²SCAN-D4": -3.6, "ωB97M(2)": -6.1, "CCSD(T)": -5.8}, "spread_across_methods_in_powers_of_ten": 2.4, "in_ωB97M-V": {"set_by": "the saddle", "ΔH_kJ_per_mol": 165, "log10_of_the_prefactor_of_exp(−ΔH/RT)_per_s": 12.4}}, "300 °C": {"log10_of_the_rate_per_s": {"ωB97M-V": -2.5, "PBE0-D3(BJ)": -2.1, "r²SCAN-D4": -0.7, "ωB97M(2)": -2.7, "CCSD(T)": -2.5}, "spread_across_methods_in_powers_of_ten": 2.0, "in_ωB97M-V": {"set_by": "the saddle", "ΔH_kJ_per_mol": 165, "log10_of_the_prefactor_of_exp(−ΔH/RT)_per_s": 12.5}}, "400 °C": {"log10_of_the_rate_per_s": {"ωB97M-V": -0.1, "PBE0-D3(BJ)": 0.2, "r²SCAN-D4": 1.4, "ωB97M(2)": -0.3, "CCSD(T)": -0.2}, "spread_across_methods_in_powers_of_ten": 1.7, "in_ωB97M-V": {"set_by": "the saddle", "ΔH_kJ_per_mol": 164, "log10_of_the_prefactor_of_exp(−ΔH/RT)_per_s": 12.6}}}, "species": [{"species": "In(NHMe)3", "name": "tris(methylamido)indium", "formula": "C3H12InN3", "spin": "singlet", "starts_relaxed": {"by the learned potential": 32, "by DFT, until clearly higher": 2}, "in_PBE0-D3(BJ)": {"bonds_to_the_centre": [{"ligand": "NHMe", "count": 3, "distances_Å": {"In–N": 2.019}, "bond_order": 0.89, "relaxed_force_constant_N_per_m": 247, "ligand's_intrinsic_charge_e": -0.37}], "angles_degrees": {"N–In–N": [119]}, "centre's_charge_e": {"intrinsic": 1.1, "Bader": 1.6}, "dipole_moment_D": 1.57, "highest_filled_level_eV": -6.03, "orbital_gap_eV": 5.15, "zero_point_energy_kJ_per_mol": 420.0, "entropy_at_298_K_J_per_mol_K": 460, "strongest_harmonic_infrared_bands_[cm⁻¹,km/mol]": [[404, 137], [580, 117], [1130, 312], [2980, 393], [3034, 136]], "atoms_Å": "In 0.000 0.000 0.000; C 0.196 -1.145 2.843; N -0.618 -0.969 1.660; H 0.159 -0.305 3.550; H -0.095 -2.048 3.392; H 1.243 -1.281 2.560; H -1.601 -0.925 1.878; C 2.521 1.046 -1.412; N 1.973 0.315 -0.290; H 1.913 0.876 -2.304; H 2.577 2.134 -1.262; H 3.532 0.699 -1.655; H 2.553 0.384 0.530; C -2.719 0.118 -1.425; N -1.283 0.251 -1.539; H -3.236 1.031 -1.099; H -3.164 -0.187 -2.379; H -2.967 -0.666 -0.704; H -1.017 0.908 -2.255"}}, {"species": "InH(NHMe)2", "name": "hydridobis(methylamido)indium", "formula": "C2H9InN2", "spin": "singlet", "starts_relaxed": {"by the learned potential": 32, "by DFT, until clearly higher": 3}, "in_PBE0-D3(BJ)": {"bonds_to_the_centre": [{"ligand": "H", "count": 1, "distances_Å": {"In–H": 1.702}, "bond_order": 0.92, "relaxed_force_constant_N_per_m": 202, "ligand's_intrinsic_charge_e": -0.17}, {"ligand": "NHMe", "count": 2, "distances_Å": {"In–N": 2.009}, "bond_order": 0.95, "relaxed_force_constant_N_per_m": 302, "ligand's_intrinsic_charge_e": -0.36}], "angles_degrees": {"H–In–N": [123, 125], "N–In–N": [112]}, "centre's_charge_e": {"intrinsic": 0.9, "Bader": 1.42}, "dipole_moment_D": 0.31, "highest_filled_level_eV": -5.92, "orbital_gap_eV": 5.39, "zero_point_energy_kJ_per_mol": 295.1, "entropy_at_298_K_J_per_mol_K": 399, "strongest_harmonic_infrared_bands_[cm⁻¹,km/mol]": [[332, 90], [429, 132], [1143, 203], [1872, 129], [2986, 267]], "atoms_Å": "In 0.000 0.000 0.000; H -1.492 0.739 -0.350; C 1.484 -2.215 1.586; N 0.248 -1.548 1.256; H 1.725 -2.157 2.655; H 2.318 -1.754 1.053; H 1.482 -3.277 1.306; H -0.550 -1.940 1.727; C 1.930 1.683 -1.761; N 1.732 0.603 -0.824; H 2.356 1.344 -2.714; H 2.587 2.470 -1.370; H 0.975 2.159 -1.996; H 2.589 0.134 -0.582"}}, {"species": "HN=CH2", "name": "methanimine", "formula": "CH3N", "smiles": "C=N", "spin": "singlet"}], "run_times": ["search over shapes, conformers and spins, with the learned potential OrbMol-v2, 3 runs (5 to 19 atoms): 16 to 173 s each on 4 vCPUs (AMD EPYC).", "PBE0-D3(BJ) relaxations and vibrations, in the DFT code (19 atoms): 316 s on 8 vCPUs (AMD EPYC).", "single points in four functionals, with PBE0's charges and bond orders, in the DFT code, 2 runs (19 atoms): 83 to 110 s each on 8 vCPUs (AMD EPYC).", "PBE0-D3(BJ) relaxations and vibrations, in the DFT code, 2 runs (5 to 14 atoms): 31 to 220 s each on 4 vCPUs (AMD EPYC).", "single points in four functionals, with PBE0's charges and bond orders, in the DFT code, 2 runs (5 to 14 atoms): 21 to 92 s each on 4 vCPUs (AMD EPYC).", "PBE0 single points without and with spin–orbit coupling, in the DFT code, 2 runs (19 atoms): 10 to 16 s each on 8 vCPUs (AMD EPYC).", "CCSD(T) in a triple-zeta basis, and MP2 in a quadruple-zeta one, in the DFT code, 3 runs (14 to 19 atoms): 48 to 379 s each on 16 vCPUs (AMD EPYC).", "PBE0 single points without and with spin–orbit coupling, in the DFT code, 2 runs (5 to 14 atoms): 6 to 8 s each on 4 vCPUs (AMD EPYC).", "CCSD(T) in a triple-zeta basis, and MP2 in a quadruple-zeta one, in the DFT code (5 atoms): 10 s on 4 vCPUs (AMD EPYC).", "search for the saddle point, with the learned potential OrbMol-v2 (19 atoms): 447 s on 4 vCPUs (AMD EPYC).", "PBE0-D3(BJ) saddle search and vibrations, in the DFT code (19 atoms): 143 s on 8 vCPUs (AMD EPYC)."]}